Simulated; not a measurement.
{"formula": "Rb2Sc2HfTe6", "space_group": "C2/m", "property": "band gap", "method": {"name": "HSE06, without phonons or spin–orbit coupling, but for the values that name the coupling", "program": "dft", "known_error": "In our tests on 150 semiconductors to which it gave 1 to 4 eV, HSE06 missed the measured gap by 0.3 eV on average, and was up to about 1 eV too narrow in ionic ones."}, "notes": ["The change that spin–orbit coupling makes to the gap is from HSE06 made self-consistent with it.", "In our tests on 16 gaps under 4 eV, HSE06 with the coupling was 0.2 eV narrower than measured on average, and it can be 1 eV narrower in an ionic crystal.", "Coordinates of k are in the reciprocal axes of the conventional cell."], "values": {"band_gap_eV": 1.17, "gap_type": "indirect", "valence_top_at": "Γ", "conduction_bottom_at": "zone-boundary point k = (0, 1, 0)", "least_direct_gap_eV": 1.83, "least_direct_gap_at": "Γ", "band_gap_with_spin_orbit_eV": 0.82, "least_direct_gap_with_spin_orbit_eV": 1.41}, "structure": {"cell": {"a": 7.226, "b": 12.522, "c": 8.974, "beta": 105.89}, "sites": [["Rb", "4g", 0, 0.1676, 0], ["Sc", "4h", 0, 0.3319, 0.5], ["Hf", "2c", 0, 0, 0.5], ["Te", "4i", 0.2674, 0, 0.3093], ["Te", "8j", 0.2318, 0.1629, 0.6922]], "relaxed_in": "r²SCAN+rVV10", "starting_structure": "a calculated one from the Alexandria database"}, "ground_state": {"method": "r²SCAN+rVV10", "program": "dft", "energy_above_hull_meV_per_atom": 0, "band_gap_eV": 0.78, "band_gap_with_spin_orbit_eV": 0.47, "magnetic_order": "none"}, "run_times": {"this_property": ["HSE06 single point with band energies (11 atoms, 45 k-points, bands at 7 k-points): 46 s on 16 vCPUs (Intel Xeon).", "HSE06 single point (11 atoms, 12 k-points): 11 s on 16 vCPUs (Intel Xeon).", "HSE06+SOC single point (11 atoms, 12 k-points): 1.8 min on 16 vCPUs (Intel Xeon).", "Together these used 45 vCPU-minutes."]}}